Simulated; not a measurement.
{"formula": "Mg2CdTeSe2", "space_group": "Cmc2_1", "property": "barrier to an atom's migration", "of": {"atom": "Se", "mechanism": "interstitial", "path": "the easiest that leads in all three directions"}, "method": {"name": "r²SCAN+rVV10 in a supercell, on paths from nudged elastic bands in the learned potential PET-MAD", "program": "The DFT code, with UPET 0.3.1 and ASE 3.30 for the paths", "known_error": "For insulators' own interstitials we have compared only four barriers with measurements, and plain r²SCAN was 0.2 to 0.4 eV too low for F in three fluorites, and 0.06 for Ag in AgBr."}, "notes": ["The barrier is the least energy, above the lowest form of one isolated interstitial, at which the hops that were found join into one network in three directions. The energy to make the interstitial, its binding to other defects, and zero-point motion are left out.", "The supercell has 48 atoms and repeats every 10.3 Å, with the crystal's lattice held. The supercell is neutral, but its interstitial may pass charge to the crystal's bands, and a real one may be charged.", "The potential's own figures, the hops' lengths, the neighbours at the saddle and the size corrections come from structures that the learned potential PET-MAD relaxed and DFT didn't. The potential was trained on r²SCAN.", "Each energy has its own size correction, for the strain between the defect and its periodic copies, which the potential finds in a cell of 288 atoms.", "For such a defect a potential can be much farther from DFT than for a simple ion in a salt.", "The search follows a limited number of forms and hops, and can miss a lower path.", "Fixed settings of the search for hops, unless a run says otherwise: BFGS relaxes the defect's forms to 0.015 eV/Å or for 150 steps, whichever comes first. Each hop is first relaxed halfway along, in up to 5 of the roomiest ways past the atoms in between. Only hops that may bear on a barrier, and a few more, get a band, by one of those ways. Another way gets one only if its middle lies below that band's top, so a lower way can be missed. A band starts with 5 to 9 images between its ends, and has springs of 1 eV/Å² and the improved tangent. FIRE moves it to 0.3 eV/Å or for 25 steps, and then, with its top image climbing and looser limits for the others, to 0.04 eV/Å or for 80 steps. A band that passes a resting place is split there. A top image that hasn't settled is then moved on its own, by BFGS. A hop is given up if its ends relax to other places, if over 0.12 eV/Å is left on its top image, or if an atom jumps over 2.2 Å between images. In a larger cell BFGS relaxes each form and saddle to 0.01 eV/Å or for 110 steps, with a saddle kept from moving along its unstable mode, or along its band if none is found. It counts as lost there if its fastest atom's distance to one of its 4 nearest neighbours changes by over 0.3 Å. Any band still running 120 minutes into the search is stopped, and so is any relaxation at 180 minutes.", "Fixed settings of the denser bands in PET-MAD: up to 12 hops that still have no saddle, and may decide the easiest path or the barrier that was asked for, get such bands from two starts, and keep the lower. Those have 7 to 35 images between their ends, whatever number the run has set, and springs of 5 eV/Å². FIRE moves them whole for up to 250 steps, and only then do their top images climb, by BFGS. They are given up 220 minutes into the search, and in this potential the search's other two limits on time are 180 minutes longer than usual.", "Fixed settings of DFT's correction of a hop: it takes up to 10 quasi-Newton steps, which start from the potential's force constants and move no atom over 0.2 Å. They end once the next is predicted to change the energy by under 0.02 eV, or 0.06 after the last that is allowed, and that change is added. A saddle whose first forces reach 0.15 eV/Å (rms) is also tested by a step off it, if any step is left.", "The values leave out spin–orbit coupling.", "The remaining notes are on the crystal's structure and ground state.", "The gap in r²SCAN+rVV10 is typically 20 to 30% too narrow, by our tests.", "With spin–orbit coupling a gap in r²SCAN+rVV10 is usually too narrow, so it needn't be nearer the real one than the gap without."], "structure": {"cell": {"a": 13.077, "b": 7.498, "c": 7.064}, "sites": [["Mg", "8b", 0.1778, 0.156, 0], ["Cd", "4a", 0, 0.3163, 0.4743], ["Te", "4a", 0, 0.3206, 0.8734], ["Se", "8b", 0.1733, 0.1613, 0.3641]], "relaxed_in": "r²SCAN+rVV10", "starting_structure": "a calculated one from the Alexandria database"}, "values": {"barrier_in_all_three_directions_eV": 0.51, "hops_calculated_in_DFT": [{"between": "form E and form H", "length_Å": 0.95, "direction": "along ⟨110⟩", "saddle_above_the_lowest_form_eV": 0.39}, {"between": "form B and form E", "atoms_move_by_Å": [1.75, 1.27], "saddle_above_the_lowest_form_eV": 0.43}, {"between": "form C and form B", "length_Å": 1.94, "direction": "in the ab plane", "saddle_above_the_lowest_form_eV": 0.45}, {"between": "form C and form F", "length_Å": 1.94, "saddle_above_the_lowest_form_eV": 0.47}, {"between": "form E and form G", "atoms_move_by_Å": [2.95, 1.14], "saddle_above_the_lowest_form_eV": 0.47}, {"between": "form A and form E", "length_Å": 2.53, "saddle_above_the_lowest_form_eV": 0.47}, {"between": "form B and form F", "length_Å": 1.91, "direction": "along a", "saddle_above_the_lowest_form_eV": 0.47}, {"between": "form C and form H", "atoms_move_by_Å": [1.31, 1.03], "saddle_above_the_lowest_form_eV": 0.47}, {"between": "form B and form G", "length_Å": 1.81, "saddle_above_the_lowest_form_eV": 0.51}], "energy_above_the_lowest_form_eV": {"form A": 0.0, "form D": 0.02, "form C": 0.07, "form B": 0.09, "form E": 0.11}, "neighbours_of_the_atom_that_moves_farthest": {"at_the_limiting_saddle": "1 Mg at 2.49 Å, 1 Cd at 2.62 Å and 1 Se at 2.35 Å", "nearest_other_atom_there": "Mg at 3.63 Å", "nearest_Mg_there_had_they_not_moved": "2.32 Å"}, "size_correction_in_the_barrier_eV": -0.05, "by_the_learned_potential_alone": {"barrier_in_all_three_directions_eV": 0.53, "energies_along_the_limiting_hop_without_size_correction_eV": [0.01, 0.14, 0.42, 0.58, 0.47, 0.26, 0.17], "limiting_hop_bows_by_Å": 0.2}}, "ground_state": {"method": "r²SCAN+rVV10", "program": "dft", "energy_above_hull_meV_per_atom": 57, "magnetic_order": "none"}, "notes_on_the_results": {"notes": ["As the potential relaxes it, without DFT, the interstitial can rest in several forms. Form A is at (0.50, 0.33, 0.27), with 1 Te at 2.62 Å, 1 Cd at 2.65 Å and 2 Mg at 2.69 Å (1 atom of Te has moved 1.4 Å). Form B, which is 0.02 eV higher, is a pair of Se atoms 2.44 Å apart, in place of one on a site of Se. Form C, which is 0.01 eV higher, is a pair of Se atoms 2.44 Å apart, in place of one on a site of Se. Form D, which is 0.06 eV higher, is at (0.00, 0.20, 0.04), with 2 Mg at 2.51 to 2.56 Å and 1 Te at 2.54 Å (1 atom of Te has moved 1.1 Å). Form E, which is 0.09 eV higher, is at (0.09, 0.54, 0.34), with 1 Te at 2.58 Å, 1 Cd at 2.60 Å and 1 Mg at 2.69 Å (1 atom of Te has moved 1.2 Å). Form F, which is 0.18 eV higher, is a pair of Se atoms 2.45 Å apart, in place of one on a site of Se. Form G, which is 0.15 eV higher, is a pair of Se atoms 2.44 Å apart, in place of one on a site of Se. Form H, which is 0.19 eV higher, is at (0.35, 0.11, 0.34), with 2 Mg at 2.47 to 2.87 Å and 1 Te at 2.59 Å.", "The path passes a resting place that DFT didn't calculate, and that the potential, on a structure that it alone relaxed, puts within 0.25 eV of the lowest form. If DFT had it lower than that form, the barrier would be higher by the difference. For the lowest interstitial, the limiting saddle, the other forms and 7 of the other saddles, DFT's energy is that of a structure which the potential relaxed and DFT didn't, since DFT's forces on it were already small. The search sought no hop to a further resting place, which the potential alone puts 0.19 eV above the lowest form in the cell of 48 atoms. That is below the potential's own top for the 0.51 eV hop, so a path by way of it might be lower.", "The interstitial and the saddle were both started with a spin, and ended with none.", "On the potential's interstitial and saddle, r²SCAN+rVV10 found forces of 0.04 eV/Å (rms), for which the change from relaxing, under 0.02 eV, was only estimated.", "Of 40 candidate hops, the potential has a finished band for 32. The search dropped 8 of the 40 beforehand, for lying over about 5 eV halfway or for sliding to another resting place. With no correction for the cell's size, it has the limiting hop's top at 0.58 eV. The lowest hops that this calculation left to the potential are one from form A to form G, in which 2 atoms move together, by 2.37 and 1.14 Å, with its top at 0.31 eV; one from form C to form G, of 1.76 Å, at 0.62 eV; one from form C to form C, in which 3 atoms move together, by 2.11, 1.28 and 1.28 Å, at 0.65 eV.", "The easiest path, which crosses the crystal in the ab plane, takes 0.47 eV, by a calculation that rests partly on structures which only the potential relaxed.", "In the supercell the potential has 0.50 eV for the saddle that limits its own easiest path, and on the same structures, with no atom moved, a second potential, PET-OMat, has 0.45 eV."]}, "run_times": {"this_property": ["The learned potential PET-MAD, relaxations and nudged elastic bands for an interstitial's hops, then single points of the smaller cell in PET-OMat (49 atoms, at least 32 paths, minima and saddles relaxed again with 289 atoms): 59 min on 16 vCPUs (AMD EPYC).", "The learned potential PET-MAD, finite-difference Hessian to precondition DFT's steps, 14 runs (49 atoms): 20 to 23 s each on 4 vCPUs (Intel Xeon), summing to 4.9 min.", "r²SCAN+rVV10 single point, 15 runs (49 atoms, 1 k-point, spin-polarised): 18 to 43 s each on 16 vCPUs (Intel Xeon), summing to 7.6 min.", "Together these used 18 vCPU-hours."]}}